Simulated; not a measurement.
{"formula": "CaPdGa4", "space_group": "Cmcm", "property": "electric field gradients and quadrupole couplings", "method": {"name": "r²SCAN", "program": "our DFT code", "known_error": "In our tests on 74 crystals, 83 quadrupole couplings of various elements lay typically 10% from the measured ones, and within 25% four times in five, though small ones can be far off."}, "notes": ["The gradients are for atoms at rest. Vzz is the tensor's principal value of largest size. A coupling is the size of eQVzz/h, for the isotope's tabulated quadrupole moment Q (Stone, IAEA, INDC(NDS)-0833, 2021). A site's number counts its element's sites in the structure's order.", "The gradient at Pd is what is left of large parts that cancel. In our repeats of gradients over 0.3 × 10²¹ V/m² that passed our other checks, our DFT code's and VASP's sizes differed by over a quarter at 3 of 36 sites of Pd and 12 of 55 of Pt."], "caution": "Some of these results are doubtful; see the notes after them.", "values": {"sites": {"Ca": {"Vzz_1e21_V_per_m2": 1.86, "asymmetry": 0.09, "isotope": "43Ca", "quadrupole_coupling_size_MHz": 1.84, "highest_NQR_line_MHz": 0.393}, "Pd": {"Vzz_1e21_V_per_m2": 2.25, "asymmetry": 0.74, "isotope": "105Pd", "quadrupole_coupling_size_MHz": 35.9, "highest_NQR_line_MHz": 9.93}, "Ga1": {"Vzz_1e21_V_per_m2": -6.14, "asymmetry": 0.7, "Vzz_axis": "at 12° to its shortest bond (to Ga)", "isotope": "69Ga", "quadrupole_coupling_size_MHz": 25.4, "highest_NQR_line_MHz": 13.7}, "Ga2": {"Vzz_1e21_V_per_m2": -9.38, "asymmetry": 0.18, "Vzz_axis": "along b (towards a neighbouring Pd)", "isotope": "69Ga", "quadrupole_coupling_size_MHz": 38.8, "highest_NQR_line_MHz": 19.5}, "Ga3": {"Vzz_1e21_V_per_m2": -4.68, "asymmetry": 0.86, "Vzz_axis": "towards a neighbouring Ga", "isotope": "69Ga", "quadrupole_coupling_size_MHz": 19.3, "highest_NQR_line_MHz": 10.8}}}, "structure": {"cell": {"a": 4.244, "b": 15.487, "c": 6.726}, "sites": [["Ca", "4c", 0, 0.3744, 0.25], ["Pd", "4c", 0, 0.722, 0.25], ["Ga", "4a", 0, 0, 0], ["Ga", "4c", 0, 0.5625, 0.25], ["Ga", "8f", 0, 0.1775, 0.0522]], "relaxed_in": "r²SCAN", "starting_structure": "a calculated one from the Alexandria database"}, "ground_state": {"method": "r²SCAN", "program": "our DFT code", "energy_above_hull_meV_per_atom": 45, "magnetic_order": "none"}, "notes_on_the_results": {"notes": ["By Löwdin's projections, Ga1's p orbital along the axis of Vzz holds 0.75 electrons, and the two across it 0.63 each on average; Ga2's p orbital along the axis of Vzz holds 0.78 electrons, and the two across it 0.60 each on average; Ga3's p orbital along the axis of Vzz holds 0.79 electrons, and the two across it 0.69 each on average. These counts move charge from anions to cations, so they compare only between sites with like neighbours, and to about 0.03 electron. In our tests an imbalance of under 0.2 electron followed the gradient poorly.", "At Ca and Pd, a coarser mesh of k-points may change the gradient by up to a quarter, or by 0.04 × 10²¹ V/m² where it is small.", "Where the asymmetry is near 1, Vzz's sign and axis say little."]}, "run_times": {"this_property": ["Our DFT code, r²SCAN single point with electric field gradients (12 atoms, 900 k-points): 18 s on 16 vCPUs (AMD EPYC).", "Our DFT code, r²SCAN single point with electric field gradients (12 atoms, 384 k-points): 28 s on 4 vCPUs (AMD EPYC).", "Our DFT code, r²SCAN single point (12 atoms, 384 k-points): 42 s on 4 vCPUs (AMD EPYC).", "Together these used 9.5 vCPU-minutes."]}}